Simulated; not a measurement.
{"formula": "NiCu", "space_group": "Pmmn", "property": "magnetic ground state among collinear orders", "method": {"name": "r²SCAN", "program": "dft", "known_error": "On metals of V to Ni other than oxides and halides in our tests, it told rightly whether a magnet has a net moment or is an antiferromagnet in 82 of 96, made strong magnets' net moments 14% too large on average, and gave moments to 13 of 22 that have no magnetic order. Its competing phases and elements may have used one too. Put on one zero, their energies agreed within 0.13 meV per atom in nine of ten, but about one magnetic run in fifty ended in another state."}, "notes": ["The moments are spins alone, and a site's is that within a sphere whose radius is about 0.4 of its atom's shortest bond.", "Moments that are too large can reverse the polarisation's sign, as they do in iron.", "In our tests r²SCAN made most magnetic metals' net moments too large, a few by over half. A weak moment can be several times too large, and even a large one may not be real."], "caution": "Some of these results are doubtful; see the notes after them.", "structure": {"origin_choice": 2, "cell": {"a": 2.483, "b": 4.08, "c": 4.314}, "sites": [["Ni", "2a", 0.25, 0.25, 0.0724], ["Cu", "2b", 0.25, 0.75, 0.4207]], "relaxed_in": "r²SCAN", "starting_structure": "a calculated one from the Alexandria database"}, "values": {"magnetic_order": "ferromagnetic", "kind_of_order_is_decided_in_this_method": false, "net_moment_μB_per_formula_unit": 0.46, "magnetisation_T": 0.24, "site_moments_μB": {"Ni": 0.52}, "spin_polarisation_at_fermi_level_percent": -61, "list_of_orders": [{"order": "spins opposed in none of the Ni–Ni pairs at 2.47 Å and all at 4.31 Å", "energy_meV_per_magnetic_atom": 0.0}, {"order": "parallel spins", "energy_meV_per_magnetic_atom": 0}, {"order": "no moments", "energy_meV_per_magnetic_atom": 19.4}, {"order": "spins opposed in half of the Ni–Ni pairs at 2.47 Å and all at 4.31 Å (0.3 μB on Ni)", "energy_meV_per_magnetic_atom": 20}]}, "ground_state": {"method": "r²SCAN", "program": "dft", "energy_above_hull_meV_per_atom": 62}, "notes_on_the_results": {"notes": ["By their coarse meshes of k-points, the list's energies can be several meV off.", "The polarisation is averaged over about 0.1 eV, and is negative since it favours the minority spin.", "Another structure of this formula, one from the Materials Project in space group R-3m, lies 23 meV per atom below the crystal.", "The magnetic order is undecided, since the lowest states are too close to rank with confidence. One of them has opposed spins and no net moment, and the values are for another.", "This is the lowest state found from 12 collinear starts. The list's distances and energies, per Ni, are from rougher runs with fewer k-points, on the structure relaxed from parallel spins. With the two compared states relaxed and with the full k-points, the best other state lies 0.8 meV per Ni higher. The list leaves out further states, from +21 up."]}}